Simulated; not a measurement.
{"formula": "BiGaTi2S6", "space_group": "P2_1/m", "property": "electric field gradients and quadrupole couplings", "method": {"name": "r²SCAN", "program": "dft", "known_error": "In our tests on 74 crystals, none a known magnet or with a U, 83 quadrupole couplings lay typically 10% from the measured ones, but small ones can be far off, and in four salts with nearly degenerate d orbitals Fe's Mössbauer splittings were mostly 1.6 to 3 times too large."}, "notes": ["The gradients are for atoms at rest. Vzz is the tensor's principal value of largest size. A coupling is the size of eQVzz/h, for the isotope's tabulated quadrupole moment Q (Stone, IAEA, INDC(NDS)-0833, 2021, and for Bi arXiv:2503.19488). A site's number counts its element's sites in the structure's order. The gradients are calculated with harder PAW data than usual, which can change the gradients at elements other than Bi by about a tenth.", "Spin–orbit coupling is left out, which can move the gradients at and beside Bi. In our tests it moved some heavy elements' by next to nothing, and Bi's in Bi₂Se₃ by over half.", "The gradients are those of the magnetic state, whose order, uneven filling of the orbitals or slight distortion can give a site a gradient or an asymmetry that the structure's symmetry forbids. Where it makes a site's atoms differ, the largest is given. An NQR line leaves out the hyperfine field of that order, which would split it.", "The remaining notes are on the crystal's structure and ground state.", "r²SCAN can give a metal moments that are too large, or that the real one lacks, and can choose the wrong order."], "caution": "Some of these results are doubtful; see the notes after them.", "structure": {"cell": {"a": 11.09, "b": 3.654, "c": 11.693, "beta": 114.47}, "sites": [["Bi", "2e", 0.0782, 0.25, 0.3639], ["Ga", "2e", 0.6564, 0.25, 0.8929], ["Ti", "2e", 0.2461, 0.25, 0.7699], ["Ti", "2e", 0.4577, 0.25, 0.3755], ["S", "2e", 0.0394, 0.25, 0.8064], ["S", "2e", 0.2509, 0.25, 0.1562], ["S", "2e", 0.4524, 0.25, 0.7212], ["S", "2e", 0.6523, 0.25, 0.0839], ["S", "2e", 0.6541, 0.25, 0.5662], ["S", "2e", 0.8552, 0.25, 0.3943]], "relaxed_in": "r²SCAN", "starting_structure": "a calculated one from the Open Quantum Materials Database"}, "values": {"sites": {"Bi": {"Vzz_1e21_V_per_m2": 21.4, "asymmetry": 0.89, "Vzz_axis": "at 70° to its shortest bond (to S)", "isotope": "209Bi", "quadrupole_coupling_size_MHz": 218, "highest_NQR_line_MHz": 33.9}, "Ga": {"Vzz_1e21_V_per_m2": 2.94, "asymmetry": 0.45, "isotope": "69Ga", "quadrupole_coupling_size_MHz": 12.2, "highest_NQR_line_MHz": 6.28}, "Ti1": {"Vzz_1e21_V_per_m2": -6.28, "asymmetry": 0.25, "isotope": "49Ti", "quadrupole_coupling_size_MHz": 37.5, "highest_NQR_line_MHz": 7.98}, "Ti2": {"Vzz_1e21_V_per_m2": -3.49, "asymmetry": 0.07, "isotope": "49Ti", "quadrupole_coupling_size_MHz": 20.8, "highest_NQR_line_MHz": 4.46}, "S1": {"Vzz_1e21_V_per_m2": -9.21, "asymmetry": 0.04, "isotope": "33S", "quadrupole_coupling_size_MHz": 15.5, "highest_NQR_line_MHz": 7.73}, "S2": {"Vzz_1e21_V_per_m2": -7.2, "asymmetry": 0.92, "isotope": "33S", "quadrupole_coupling_size_MHz": 12.1, "highest_NQR_line_MHz": 6.83}, "S3": {"Vzz_1e21_V_per_m2": 4.04, "asymmetry": 0.45, "isotope": "33S", "quadrupole_coupling_size_MHz": 6.78, "highest_NQR_line_MHz": 3.5}, "S4": {"Vzz_1e21_V_per_m2": 8.66, "asymmetry": 0.23, "isotope": "33S", "quadrupole_coupling_size_MHz": 14.5, "highest_NQR_line_MHz": 7.33}, "S5": {"Vzz_1e21_V_per_m2": -1.53, "asymmetry": 0.14, "isotope": "33S", "quadrupole_coupling_size_MHz": 2.57, "highest_NQR_line_MHz": 1.29}, "S6": {"Vzz_1e21_V_per_m2": 6.85, "asymmetry": 0.33, "isotope": "33S", "quadrupole_coupling_size_MHz": 11.5, "highest_NQR_line_MHz": 5.85}}}, "ground_state": {"method": "r²SCAN", "program": "dft", "energy_above_hull_meV_per_atom": 64, "magnetic_order": "ferromagnetic", "kind_of_order_is_decided_in_this_method": false}, "notes_on_the_results": {"notes": ["By Löwdin's projections, Bi's p orbital along the axis of Vzz holds 0.68 electrons, and the two across it 0.76 each on average. These counts move charge from anions to cations, so they compare only between sites with like neighbours, and to about 0.03 electron. In our tests an imbalance of under 0.2 electron followed the gradient poorly.", "At Ga, Ti1, Ti2, S1, S2, S3, S4, S5 and S6, a coarser mesh of k-points may change the gradient by up to a quarter, or by 0.04 × 10²¹ V/m² where it is small.", "Where the asymmetry is near 1, Vzz's sign and axis say little.", "The remaining notes are on the crystal's structure and ground state.", "The magnetic order is undecided, since the lowest states are too close to rank with confidence.", "The ground state's bands, in r²SCAN, touch or overlap only slightly, and that functional can close a real gap."]}, "run_times": {"this_property": ["r²SCAN single point with electric field gradients, 2 runs (20 atoms, spin-polarised, 800 eV cutoff): 3.8 min (210 k-points) and 27 min (486 k-points) on 16 vCPUs (AMD EPYC).", "r²SCAN single point (20 atoms, 256 k-points, spin-polarised): 1.9 min on 16 vCPUs (AMD EPYC).", "Together these used 8.7 vCPU-hours."]}}